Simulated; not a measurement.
{"formula": "YTaO4", "space_group": "I4_1/a", "property": "point defect", "of": {"defect": "interstitial O"}, "method": {"name": "r²SCAN supercell at one k-point, searched from several starting structures in PBEsol, relaxed in VASP, given its energies by single points in our DFT code, corrected for its size, and set against HSE06's band edges", "program": "VASP 6.6.1 for the supercells' structures, with our DFT code for their energies, our DFT code for the band edges and the permittivity, and pydefect 0.10.1 for the correction", "known_error": "This sort of defect wasn't checked systematically, but donors' levels deeper than 0.1 eV were 0.4 eV from measured ones on average, and anion vacancies' 0.6 eV; formation energies were 0.5 eV off for Schottky and Frenkel pairs, nearly all in halides, and a like calculation of neutral oxygen vacancies was 0.8 eV off. All those tests but the oxygen vacancies' had VASP's energies for the supercells, and not our DFT code's. The cells weren't relaxed again in our DFT code, which would usually change the energies only slightly. A capture's relaxation and emission peak are more sensitive to that."}, "notes": ["Charges from +2 to −2 were calculated, in a supercell of 60 atoms whose images lie 9.9 Å apart. There, at one mean-value k-point, away from Γ, VASP relaxed 16 defect structures with PBEsol, and then, with r²SCAN, the best at each charge that the defect held. A relaxation stops, often at its first step in the second functional, once it is predicted to gain under 4 meV more in the first or 8 meV in the second, and that gain is counted. One that runs out of steps may have up to 50 meV left. The size correction (after Kumagai and Oba) uses a static permittivity of 15 to 21 by axis.", "The remaining notes are on the crystal's structure and ground state.", "In a wide-gap oxide of Ti, V, Nb, Ta, Mo or W, the gap in r²SCAN is typically 0 to 15% below the measured edge of absorption, by our tests."], "caution": "Some of these results are doubtful; see the notes after them.", "values": {"host_band_gap_eV": 6.06, "stable_charges": [2, 1, 0, -2], "transition_levels": [{"charges": "+2/+1", "above_valence_band_eV": 0.82, "below_conduction_band_eV": 5.24}, {"charges": "+1/0", "above_valence_band_eV": 0.99, "below_conduction_band_eV": 5.06}, {"charges": "0/-2", "above_valence_band_eV": 2.44, "below_conduction_band_eV": 3.62}], "formation_energy_with_fermi_level_at_valence_band_top_eV": {"+2": 1.04, "+1": 1.85, "0": 2.85, "-1": 5.42, "-2": 7.72}, "formation_energy_with_fermi_level_in_mid_gap_eV": 1.67, "growth_for_these_energies": {"favours_the_defect": "most", "chemical_potentials_from_elements_at_0_K_eV": {"O": -1.1}, "in_equilibrium_with": ["O₂ gas at 1000 K and 1 bar"]}, "opposite_growth": {"chemical_potentials_from_elements_at_0_K_eV": {"O": -4.6}, "in_equilibrium_with": ["elemental Ta", "solid Y₃TaO₇ from the Materials Project"], "adds_to_formation_energy_eV": 3.5}, "unpaired_electrons": {"+2": 0, "+1": 1, "0": 0, "-2": 0}, "capture_of_a_carrier": {"charge_before": 0, "captures": "electron", "zero_phonon_line_eV": 3.48, "relaxation_energy_eV": null, "mean_phonon_energy_meV": null, "huang_rhys_factor": null, "classical_barrier_to_nonradiative_capture_eV": null, "emission_peak_if_radiative_eV": null, "emission_width_at_300_K_eV": null}}, "structure": {"origin_choice": 2, "cell": {"a": 5.198, "c": 10.96}, "sites": [["Y", "4a", 0, 0.25, 0.125], ["Ta", "4b", 0, 0.25, 0.625], ["O", "16f", 0.1793, 0.0015, 0.7156]], "relaxed_in": "r²SCAN", "starting_structure": "a guess, made by putting other elements into another crystal's structure, and relaxing or resizing it with learned potentials"}, "ground_state": {"method": "r²SCAN", "program": "our DFT code", "energy_above_hull_meV_per_atom": 15, "magnetic_order": "none"}, "notes_on_the_results": {"notes": ["Aligned by the mean electrostatic potential, HSE06's valence-band top lies 0.71 eV below r²SCAN's, and its conduction-band bottom 0.40 eV above r²SCAN's, whose gap is 4.94 eV with the supercell's settings. These values leave out spin–orbit coupling, which narrows the ground state's gap by 0.02 eV. Unless it is said below, a deep level stays put while those edges move, so its depth changes by that edge's shift.", "The formation energies and levels are from single points in our DFT code with r²SCAN, at the same k-point, on the structures that VASP relaxed: the perfect cell's and the defect's at charges of +2, +1, 0, −1 and −2. The elements' energies are our DFT code's too, as the chemical potentials are. The structures, the spins, the orbitals that decide which states count and the relaxation that follows a capture are VASP's. So are r²SCAN's own gap and band edges above, and the energy by which the perfect crystal traps a carrier, which therefore compares only roughly with the energies here.", "The level (0/−2) takes more than one electron at once (negative U), and there the charge −1 lies 0.13 eV higher.", "At a charge of −2, it has 2 Ta at 2.02 to 2.06 Å, 3 O at 2.38 to 2.42 Å and 1 Y at 2.43 Å, and 2 O atoms have moved 0.6 to 0.7 Å away from it. At a charge of 0, it has 1 O at 1.51 Å, and one O atom has moved 0.9 Å away from it. At a charge of +1, with one unpaired electron and 77% of the atoms' spin on three O, it has 1 O at 1.41 Å. At a charge of +2, it has 2 O at 1.45 to 1.52 Å.", "From its element at 0 K, whatever else that would form, it costs 1.10 eV less.", "At a charge of 0 the defect can capture an electron from the conduction-band bottom, which frees 3.48 eV. The energy that the atoms then give to phonons is uncertain, since before they move the captured carrier may lie partly in a band, so it isn't given, and nor is what follows from it. Any error in HSE06's gap passes into these energies. This capture is at the level (0/−1), 2.57 eV above the valence-band top and 3.48 eV below the conduction-band bottom. That isn't among the levels above, since the state at a charge of −1 misses being stable by 0.13 eV where it comes nearest. In that state, with one unpaired electron and 85% of the atoms' spin on two O, it has 2 Ta at 1.99 to 2.12 Å, 3 O at 2.04 to 2.43 Å and 1 Y at 2.38 Å, and one O atom has moved 0.8 Å away from it. The electron is taken from its band's edge, though by this method it first traps itself in this crystal, by 0.72 eV, which would lower the zero-phonon line by as much.", "O₂ is taken as no richer than at 1000 K and 1 bar, and all else is at 0 K. With the Fermi level less than 2.19 eV below the conduction-band bottom its energy is below zero, so it would form until it had pushed the Fermi level back.", "The charge +1 is stable by only 0.09 eV, which is within this method's error, so it may not be stable at all. Each charge's spin was chosen at a k-point that splits degenerate levels, and in PBEsol unless another came close there, so a higher one may be the true one. Only its likeliest places were calculated, so a lower one may have been missed. Only the nearest neighbours are listed, so longer bonds may be left out. In such a compound of Ta, HSE06's gap may be too wide as well as too narrow, and the levels' depths err with it. The edges' error also passes into the formation energies of charged states, and of those with a shallow or localised carrier.", "The remaining notes are on the crystal's structure and ground state.", "The crystal lies 15 meV per atom above another structure of this formula, a measured one (COD 1535553) in space group P2/c."]}, "run_times": {"this_property": ["Our DFT code, r²SCAN single point (12 atoms, 75 k-points): 7 s on 4 vCPUs (Intel Xeon).", "Our DFT code, HSE06 single point with band energies (12 atoms, 32 k-points, bands at 4 k-points): 28 s on 16 vCPUs (Intel Xeon).", "Our DFT code, r²SCAN single point with band energies (12 atoms, 128 k-points, bands at 4 k-points): 9 s on 4 vCPUs (Intel Xeon).", "Our DFT code, r²SCAN DFPT Γ-point phonons, permittivity and Born charges with their ground state (12 atoms, 75 k-points, further k-points of its own for the field's response): 15 s on 16 vCPUs (AMD EPYC).", "pydefect, finite-size charge corrections, 17 runs: 2 to 5 s each on 4 vCPUs, summing to 48 s.", "Our DFT code, r²SCAN single point, 6 runs (1 k-point): from 18 s (60 atoms) to 31 s (61 atoms, spin-polarised, charged cell) on 4 vCPUs (Intel Xeon), summing to 2.3 min.", "Its runs, timed or not, include those on the perfect crystal, and any on an element, but not those behind its hull of competing phases."]}}